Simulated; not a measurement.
{"fragment": "C2H5", "formula": "C2H5", "covered_by": "CH2CHCH2*, 3 in the cell, or 2.9 a nm²", "face": "Ir(111)", "about": "Part of a network of reactions for the thermal atomic layer deposition of Ir on itself. The slab was cut from the crystal at rev-vdW-DF2's lattice (a = 3.859 Å), and is 11.1 Å thick, with its lowest 67% of atoms held. In rev-vdW-DF2's tests of this slab with Cl, CO and an adatom, a finer k-mesh than the energies' moved an energy of adsorption by up to 0.02 eV (1.0%), a wider cell (where the site was the same) by 0.05 eV (2.3%), and more held layers by 0.06 eV (2.9%), where the percentages are of those energies' mean size.", "method": "Plane-wave PAW DFT in our DFT code. rev-vdW-DF2 made the structures and vibrations, from starts that learned potentials proposed, and r²SCAN+rVV10, optB88-vdW and RPBE are single points on those structures. optB88-vdW is close kin to rev-vdW-DF2, so their agreement shows little. RPBE has no dispersion, so it binds large fragments too weakly, to the slab and to each other. A star marks what is adsorbed. Energies are electronic, with no zero-point energy unless they say so. PET-MAD ran with D3 dispersion. The slab is Ir96, with its lowest 64 atoms held, in a cell of 1.03 nm² by 27.5 Å, with a dipole correction. Its k-mesh is 2×2 shifted for structures and 3×3 shifted for energies, which are extrapolated from a Gaussian smearing of 0.2 eV. Each energy had a search for lower electronic states. rev-vdW-DF2's also tested for a magnet, and the other methods have spin only where it found one. In a bond or a structure the slab's atoms are marked (s) and the layer's (l), and z is from the slab's highest atom under the layer alone. Atoms count as bonded within 1.22 times the sum of their covalent radii plus 0.1 Å, and hollows of different stacking aren't told apart. Wavenumbers are with the slab held still, so by the reduced mass the stretch of a bond to one of its atoms is too low, by up to about half where that atom is much the lighter. The layer is held still too, so the stretch of a heavy atom's bond to one of its light atoms can be several times too low. The layer's copies are spectators, and whatever the equation names is added to them. Every structure has that same count, which stay whole on the slab but are arranged anew, and its energy is taken against the layer alone, as its own search arranged it, which needn't be the lowest way. What is added can squeeze the spectators into the rest of a small cell, which can cost more than on a wide face at this coverage. Only a metal atom that is added, bare or in a complex, may bond to spectators, and not if one of its ligands is their like. Any other bond to one counts as another species, and so as another step. Whether such a layer would form, or last at a process's temperature, isn't tested here.", "the_layer_alone_in_rev-vdW-DF2": {"copies_by_their_bonds": {"C to 1 Ir (×3)": 3}}, "known_errors": ["Against 9 binding energies of H, O and small molecules on Ru, Rh and Ir, derived from measurements, the mean absolute error was 0.33 eV (29% of the mean size) in rev-vdW-DF2, 0.49 (43%) in r²SCAN+rVV10, 0.33 (29%) in optB88-vdW and 0.29 (25%) in RPBE. In rev-vdW-DF2, all of them were too strong. RPBE's error is mostly that of NH₃ and two alkanes, which it binds too weakly or not at all. In rev-vdW-DF2, 7 differences between them of over 0.2 eV (0.61 on average) were 25% off, and 100% had the right sign. So rev-vdW-DF2 missed our pass mark (0.2 eV and 25%, with differences under 50% off and 85% right in sign). Trends between faces are barely tested. No measured case had a halogen, a precursor or a large ligand, or was on Mo or a compound.", "That check is of clean faces. Among spectators only two values were checked, water's binding among O on Ru and CO's barrier to burning among O on Rh (with 0.44 of a layer, against the measured 0.5), and the mean absolute error was 0.18 eV (20% of the mean size) in rev-vdW-DF2, 0.33 (37%) in r²SCAN+rVV10, 0.18 (21%) in optB88-vdW and 0.27 (30%) in RPBE. These are too few for a pass.", "A lower arrangement may exist. A fragment that is no step's reactant has seldom had such a start.", "Of 161 random states and tops on covered faces, a search twice as long from another seed found one lower by over 0.1 eV for 29 (18%), by 1.12 eV at most, and only a higher one for 25. It found one for 1 of the 2 that had none.", "In 14 random cases with no spin in the narrower cells, VASP's r²SCAN+rVV10 gave the saddles' heights over their two ends within 0.008 eV of this program's on average (1.0% of their mean size), and 0.04 eV at worst."], "search": "The learned potential PET-MAD relaxed 72 starts, and then 32 changes to the lowest. Some were set aside, as it bonded to a spectator (9 starts); a spectator broke up (5 starts); it broke up (3 starts). Another learned potential relaxed the lowest again. DFT relaxed 5 of the proposed structures.", "reaction": "2 CH4(g) → C2H5* + 1.5 H2(g)", "its_energy_eV": {"covered": {"rev-vdW-DF2": 0.94, "r²SCAN+rVV10": 0.98, "optB88-vdW": 0.96, "RPBE": 2.25, "range": "1.31 eV, 102% of their mean size (0.04 eV without RPBE)", "signs": "agree"}, "clean": {"rev-vdW-DF2": 0.78, "r²SCAN+rVV10": 0.78, "optB88-vdW": 0.75, "RPBE": 1.58}}, "rise_from_the_clean_face_eV": {"rev-vdW-DF2": 0.16, "r²SCAN+rVV10": 0.2, "optB88-vdW": 0.21, "RPBE": 0.67, "range": "0.51 eV, 165% of their mean size (0.05 eV without RPBE)", "signs": "agree"}, "in_rev-vdW-DF2": {"bonded": "C to 1 Ir", "bonded_on_the_clean_face": "C to 1 Ir", "bonds_to_the_slab_Å": {"C1–Ir(s)": [2.13]}, "own_bonds_Å": {"C1–H2": 1.1, "C1–H3": 1.1, "C1–C4": 1.52, "C4–H5": 1.1, "C4–H6": 1.11, "C4–H7": 1.11}, "bader_charge_e": -0.14, "bader_charges_e": {"C1": -0.1, "H2": -0.01, "H3": -0.02, "C4": 0.02, "H5": -0.02, "H6": -0.01, "H7": -0.01}, "work_function_eV": {"the_layer_alone": 4.14, "with_it": 4.33}, "wavenumbers_cm-1": "82 104 124 244 280 460 649 892 928 997 1131 1199 1336 1395 1405 1409 2873 2917 2922 2938 2978", "to_the_nearest_spectators_Å": ["H2–H(l) 2.06", "H7–H(l) 2.41", "H3–H(l) 2.47"], "structure_Å": "C1 0.00 0.00 2.06; H2 -0.87 0.60 2.38; H3 -0.19 -1.04 2.38; C4 1.26 0.54 2.72; H5 1.42 1.60 2.47; H6 1.19 0.46 3.82; H7 2.17 0.00 2.40; Ir(s) -0.05 -0.02 -0.07; H(l) -2.82 -0.05 2.50; H(l) 2.53 -2.38 2.17; H(l) -0.18 -3.51 2.36"}, "run_times": ["a search for a fragment's layers with the learned potential PET-MAD (152 atoms): 3,305 s on 16 vCPUs (AMD EPYC).", "anneals by molecular dynamics, and relaxations with a learned potential, and not DFT (120 atoms): 92 s on one shared H100.", "relaxations with a learned potential, and not DFT, 2 runs (120 to 127 atoms): 2 s each on one shared H100.", "rev-vdW-DF2 relaxation of a slab in our DFT code, 9 runs (120 to 127 atoms): 103 to 263 s each on 16 vCPUs (AMD EPYC, Intel Xeon).", "rev-vdW-DF2 single point on a slab in our DFT code, with a search for lower electronic states, 4 runs (120 to 127 atoms): 62 to 697 s each on 16 vCPUs (AMD EPYC, Intel Xeon).", "a search for a fragment's poses with the learned potential PET-MAD (103 atoms): 162 s on 16 vCPUs (AMD EPYC).", "a search for a fragment's poses among spectators with the learned potential PET-MAD (127 atoms): 409 s on 16 vCPUs (AMD EPYC).", "r²SCAN+rVV10 single point on a slab in our DFT code, with a search for lower electronic states, 2 runs (120 to 127 atoms): 212 to 332 s each on 16 vCPUs (AMD EPYC).", "optB88-vdW single point on a slab in our DFT code, with a search for lower electronic states, 2 runs (120 to 127 atoms): 81 to 86 s each on 16 vCPUs (AMD EPYC).", "RPBE single point on a slab in our DFT code, with a search for lower electronic states, 2 runs (120 to 127 atoms): 95 to 152 s each on 16 vCPUs (AMD EPYC, Intel Xeon).", "rev-vdW-DF2 force constants of an adsorbate by finite differences in our DFT code, 2 runs (127 atoms): 795 to 1,286 s each on 16 vCPUs (Intel Xeon)."]}